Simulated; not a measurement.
{"material": "amorphous Si₈₂B₁₈ oxynitride with 25% N", "nominal_atomic_percent": {"B": 6.67, "N": 15.73, "O": 47.2, "Si": 30.4}, "how_its_cells_were_made": "The learned potential PET-MAD-S 1.6 cooled 6 melts of about 98 atoms (starting temperature 4000 to 4400 K) at 110 to 120 K/ps, with its pressure corrected to DFT's, to 45% of their starting temperature, and then to 300 K in a few ps. VASP, in r²SCAN+rVV10 without spin, then relaxed each glass's atoms and volume at 0 K. Springs kept the hot anions from pairing. So fast a quench leaves more disorder than a real glass has, and the composition may really crystallise or unmix.", "caution": "Some of these results are doubtful; see the notes after them.", "cell": "Number 1 of 6. One cell's values scatter about the glass's.", "atoms_in_the_cell": {"B": 7, "N": 15, "O": 46, "Si": 29}, "structure": {"method": "A learned potential's quench, last relaxed in r²SCAN+rVV10 by our DFT code.", "cubic_cell_side_angstrom": 11.257, "positions_angstrom": {"B": [[8.91, 3.33, 10.9], [2.65, 10.58, 7.68], [3.35, 3.37, 11.1], [2.29, 1.19, 11.02], [10.29, 5.45, 4.16], [10.29, 10.03, 0.95], [10.76, 0.38, 8.44]], "N": [[3.32, 2.13, 10.81], [10.76, 8.91, 0.43], [11.0, 0.16, 6.98], [3.23, 4.69, 0.23], [7.35, 5.05, 2.69], [8.51, 4.1, 0.75], [10.85, 10.89, 9.67], [10.95, 8.0, 8.97], [0.95, 1.64, 0.06], [0.84, 2.74, 6.7], [9.96, 0.06, 1.15], [5.46, 8.53, 7.14], [3.71, 10.18, 8.76], [7.31, 1.4, 5.44], [10.58, 8.96, 5.66]], "O": [[9.72, 2.77, 5.24], [8.53, 10.47, 6.7], [7.67, 8.02, 5.27], [0.71, 3.62, 9.46], [3.65, 10.4, 3.93], [10.49, 1.71, 8.71], [5.15, 5.84, 7.5], [2.13, 8.47, 4.98], [1.46, 6.11, 9.67], [1.65, 8.9, 9.83], [4.89, 8.12, 4.55], [9.24, 7.05, 7.04], [2.0, 6.95, 0.81], [6.99, 5.44, 9.55], [1.93, 0.68, 5.21], [8.46, 3.34, 9.61], [7.33, 6.76, 0.39], [5.5, 3.32, 6.5], [6.33, 10.17, 5.24], [10.06, 2.53, 11.14], [3.74, 8.97, 0.1], [4.6, 6.84, 1.07], [0.62, 4.58, 0.49], [1.68, 9.62, 7.25], [3.77, 10.62, 6.49], [5.54, 7.52, 9.6], [6.12, 5.44, 5.13], [2.17, 0.65, 7.82], [10.01, 4.67, 3.07], [9.47, 5.66, 9.14], [3.19, 7.41, 8.43], [9.61, 0.25, 4.59], [7.58, 4.62, 7.26], [10.21, 4.07, 7.42], [2.41, 11.09, 10.99], [4.6, 5.01, 2.84], [5.81, 4.57, 0.55], [1.1, 7.18, 7.05], [6.14, 11.21, 7.57], [6.0, 3.14, 3.93], [4.54, 1.38, 5.07], [3.1, 8.31, 2.62], [11.21, 4.94, 5.06], [8.54, 2.42, 3.08], [9.7, 6.65, 4.4], [8.18, 7.87, 9.34]], "Si": [[0.37, 3.18, 10.98], [5.84, 2.3, 5.28], [10.74, 0.73, 11.12], [7.01, 6.99, 10.05], [9.99, 10.58, 5.93], [1.76, 5.63, 11.17], [4.94, 10.1, 7.62], [7.23, 5.24, 0.97], [1.03, 8.56, 6.19], [6.08, 4.83, 6.65], [9.52, 7.21, 8.63], [4.52, 5.25, 1.23], [1.17, 1.07, 6.6], [10.84, 3.66, 5.94], [11.19, 9.21, 10.12], [4.76, 7.28, 8.16], [8.78, 1.67, 4.52], [6.14, 8.57, 5.52], [8.68, 3.94, 2.49], [11.23, 3.04, 8.17], [9.29, 7.71, 5.57], [7.14, 11.16, 6.26], [3.33, 7.82, 1.14], [8.2, 4.71, 8.76], [3.0, 9.82, 10.23], [3.48, 0.2, 5.1], [3.46, 8.78, 4.09], [1.47, 7.43, 8.68], [5.99, 4.74, 3.66]]}}, "density": {"method": "The volume that VASP's r²SCAN+rVV10 gave after the learned potential's quench.", "known_error": "It was 4% from the measured density (root mean square) in 45 oxide glasses and dense films.", "caution": "Some of these results are doubtful; see the notes after them.", "g_per_cm3": 2.14, "notes_on_the_results": {"caution": ["In this cell, 11% of the volume lies over 2.2 Å from any atom, where another cell of this glass has 0%. Such holes can put the density, the conductivity and the dielectric constants far under a dense film's."]}}, "thermal_conductivity": {"method": "Calculated by the harmonic theory of Allen and Feldman, in r²SCAN+rVV10 without spin, by our plane-wave PAW DFT code. That relaxed the cell's atoms again at its volume, to 0.003 eV/Å, and found its force constants by perturbation theory, at 500 eV and Γ. They were interpolated to 4×4×4 wavevectors, with the long-ranged forces of the Born charges. A mode's diffusivity sums its couplings to the others by the heat flux, and we gave that sum's delta function a Gaussian's standard deviation of 1.8 meV, which is four spacings of the lower half of the modes. The modes have Bose–Einstein statistics, and the structure is frozen at every temperature. Anharmonicity, the long free paths of sound waves, any electrons' heat and a film's interfaces are left out.", "known_error": "It usually reads low, and it failed its check on films. For about 55 bulk oxide glasses at room temperature, it gave a median 0.8 of the measured value, and 0.65 to 1.1 for eight in ten. About a quarter of those were measured as diffusivities, which we multiplied by our own heat capacities. For 19 oxide and nitride films the median was 0.8 too, but that range was 0.5 to 1.6, and it predicted the changes between one laboratory's films no better than assuming none. In–Zn and In–Ga–Zn oxides read 0.45 to 0.75, and no oxide of Hf or Zr could be checked. Other temperatures are nearly unchecked, and the cold values can be much lower still, as Si₃N₄'s was at 100 K.", "at_300_k_w_per_m_k": 0.767, "along_x_y_and_z_at_300_k_w_per_m_k": [0.802, 0.825, 0.675], "by_temperature_w_per_m_k": {"100 K": 0.345, "150 K": 0.5, "200 K": 0.615, "250 K": 0.701, "300 K": 0.767, "400 K": 0.86, "500 K": 0.918, "600 K": 0.957}}, "dielectric_response": {"method": "Perturbation theory in r²SCAN+rVV10 by our DFT code, on a shifted 2×2×2 mesh, with the ions' part from the harmonic modes at Γ. One soft mode can dominate that part in a cell.", "known_error": "These weren't themselves checked against measurements. In 356 oxide cells both constants were a median 2% above those of a method in VASP, whose static constant erred by about 25% against measured oxides. That one was 1.6 to 1.8 times too high for five of nine films with much La or Zr, and only 0.4 to 0.6 of the four highest measured constants, those of Nb₂O₅, SrTa₂O₆, LaLuO₃ and a bismuth borate.", "electronic_dielectric_constant": 2.34, "static_dielectric_constant": 4.19, "mean_born_charges_e": {"B": 1.92, "N": -1.84, "O": -1.66, "Si": 3.13}}, "notes_on_the_results": {"caution": ["In this cell, as last relaxed in r²SCAN+rVV10 by our DFT code, boron has only two neighbours within 2 Å at 2 of 7 sites. The learned potential's fast quench often leaves such atoms, which a real glass needn't have. In r²SCAN+rVV10, cells with them typically have a harmonic mode at 1,800 to 2,100 cm⁻¹, which cells without them lack."]}, "run_times": ["r²SCAN+rVV10 relaxation, perturbation theory with a field and Allen–Feldman sums in our DFT code (97 atoms): 417 s on 16 vCPUs (AMD EPYC)."]}